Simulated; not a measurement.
{"formula": "Hf2ZrPd2Cu2As4", "space_group": "Pm", "property": "band gap", "method": {"name": "HSE06, without phonons or spin–orbit coupling", "program": "dft", "known_error": "In our tests HSE06 closed several narrow gaps, of up to 0.3 eV, and an optical one of 0.75 eV. A zero can also be false where the real crystal has a lower symmetry."}, "values": {"band_gap_eV": 0.0}, "structure": {"cell": {"a": 6.523, "b": 3.872, "c": 7.633, "beta": 91.04}, "sites": [["Hf", "1a", 0, 0, 0], ["Hf", "1b", 0.4218, 0.5, 0.5116], ["Zr", "1a", 0.5009, 0, 0.8653], ["Pd", "1a", 0.111, 0, 0.6127], ["Pd", "1b", 0.8105, 0.5, 0.7448], ["Cu", "1a", 0.5934, 0, 0.251], ["Cu", "1b", 0.3463, 0.5, 0.1396], ["As", "1a", 0.2083, 0, 0.2989], ["As", "1a", 0.7153, 0, 0.547], ["As", "1b", 0.2077, 0.5, 0.8291], ["As", "1b", 0.7186, 0.5, 0.0793]], "relaxed_in": "r²SCAN", "starting_structure": "a calculated one from the Open Quantum Materials Database"}, "ground_state": {"method": "r²SCAN", "program": "dft", "energy_above_hull_meV_per_atom": 73, "band_gap_eV": 0.0, "band_gap_with_spin_orbit_eV": 0.0, "magnetic_order": "none"}, "run_times": {"this_property": ["HSE06 single point with band energies (11 atoms, 72 k-points, bands at 9 k-points): 90 s on 16 vCPUs (Intel Xeon)."]}}